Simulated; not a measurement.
{"material": "amorphous Hf₆₃Ta₁₉Y₁₂Si₆ oxide", "family": "amorphous high-κ oxides", "design": {"base": "Hf", "second": "Si", "second_percent": 6, "third": "Ta", "third_percent": 19, "fourth": "Y", "fourth_percent": 12, "nitrogen": 0}, "nominal_atomic_percent": {"Hf": 20.76, "O": 67.05, "Si": 1.98, "Ta": 6.26, "Y": 3.95}, "method": "One cell of this glass, which learned potentials quenched from the melt and DFT then relaxed. One cell's values scatter about the glass's. Springs kept the hot anions from pairing. So fast a quench leaves more disorder than a real glass has, and the composition may really crystallise or unmix. VASP then calculated the cells in r²SCAN+rVV10 at one k-point, without spin. A learned potential proposes how the ions follow a strain or a field, and directions in which it slides are pinned. That can leave one cell's modulus a fifth too high. The moduli are Voigt's averages, an upper bound. Neighbours are counted within 1.32 times the cation's usual distance to its three nearest anions, and their means are over the cations. The mean bond length averages each kind of bond's median. The formation energy is from the elements' crystals and molecules, with no correction. The electrons' responses are plain r²SCAN's. The spectrum is of independent electrons on a finer mesh, with the empty bands raised by HSE06's shift. Tauc's line is fitted where α is 30,000 to 200,000 per cm, and no gap is given where it ends well below the cells' lowest transitions. The index is at 633 nm, from ε∞ in a finite field, with that spectrum's dispersion.", "check_against_measurements": {"summary": "Against measurements on dense films and bulk glasses of oxides and oxynitrides, this method's mean error, and its root-mean-square error in a change, were: density 1% low and 5% (45 cases); Young's modulus 18% low and 21% (29 cases); index 1% high and 3% (34 cases); dielectric constant κ 3% low and 37% (76 cases); Tauc gap 13% low and 23% (31 cases, and 1 with no value). Over amorphous materials of all sorts, they were 1% high and 2% for 50 bond lengths, and 1% high and 13% for 53 coordination numbers. No formation energy or thermal conductivity was compared.", "properties": {"density": {"bar": "met", "least_change_taken_as_resolved": "12%"}, "Young's modulus": {"bar": "missed, with an error in a change of 21% (23% among films), against a bar of 11% and 64% for predicting no change", "least_change_taken_as_resolved": "26%"}, "refractive index": {"bar": "missed, with an error in a change of 4.1% among films, against a bar of 3.5% and 19% for predicting no change", "least_change_taken_as_resolved": "7%"}, "dielectric constant κ": {"bar": "missed, with an error in a change of 37% (45% among films), against a bar of 15% and 90% for predicting no change", "least_change_taken_as_resolved": "57%"}, "Tauc gap": {"bar": "missed, with an error in a change of 23%, against a bar of 9% and 39% for predicting no change", "least_change_taken_as_resolved": "26%"}, "mean bond length": {"bar": "missed, with an error in a change of 2.7% among films, against a bar of 2% and 22% for predicting no change", "least_change_taken_as_resolved": "4%"}, "mean coordination number": {"bar": "missed, with an error in a change of 13% (15% among films), against a bar of 10% and 69% for predicting no change", "least_change_taken_as_resolved": "17%"}}}, "atoms_in_the_cell": {"Hf": 20, "O": 65, "Si": 2, "Ta": 6, "Y": 4}, "density_g_per_cm3": 8.233, "youngs_modulus_gpa": 129.643, "mean_coordination": 6.0, "mean_bond_length_angstrom": 2.079, "formation_energy_ev_per_atom": -3.549, "static_dielectric_constant": 18.613, "refractive_index": 2.051, "tauc_gap_ev": 5.026, "bulk_modulus_gpa": 126.491, "shear_modulus_gpa": 48.768, "electronic_dielectric_constant": 4.078, "hse06_gap_between_levels_at_gamma_ev": 4.91, "failures": [], "structure_from_the_learned_potential": {"cubic_cell_side_angstrom": 10.744, "positions_angstrom": {"Hf": [[9.749, 6.5, 10.545], [0.735, 4.371, 9.269], [8.929, 4.338, 3.123], [4.935, 7.004, 6.687], [7.337, 9.751, 5.892], [0.578, 0.229, 3.215], [10.703, 9.046, 5.636], [6.552, 5.413, 1.394], [2.206, 10.465, 8.599], [6.278, 4.338, 5.047], [4.818, 1.803, 7.225], [3.531, 2.516, 3.51], [1.788, 7.353, 7.79], [3.292, 6.356, 3.755], [6.954, 0.696, 9.222], [5.498, 8.278, 2.135], [9.233, 7.753, 3.075], [2.939, 4.322, 6.481], [8.752, 2.731, 0.207], [1.336, 3.737, 1.538]], "O": [[7.85, 0.86, 0.47], [4.245, 2.005, 1.409], [7.196, 5.31, 3.525], [7.763, 2.584, 9.202], [10.385, 3.58, 4.638], [6.171, 4.372, 10.543], [6.542, 5.829, 6.482], [1.402, 10.414, 4.984], [1.834, 5.246, 4.963], [10.115, 3.421, 1.804], [3.786, 5.601, 10.426], [9.469, 10.388, 6.484], [2.045, 7.452, 10.187], [2.865, 4.332, 2.709], [3.57, 3.231, 8.075], [6.544, 0.473, 7.219], [3.02, 7.625, 5.79], [8.766, 8.486, 4.953], [9.435, 2.124, 6.748], [3.502, 0.231, 7.142], [9.021, 0.252, 8.846], [4.146, 8.277, 3.588], [8.618, 5.869, 1.451], [2.041, 7.026, 2.362], [9.586, 4.234, 9.696], [5.497, 10.32, 1.655], [6.852, 0.095, 4.347], [5.54, 7.136, 8.643], [3.311, 5.945, 7.717], [0.623, 5.306, 0.425], [5.556, 8.758, 5.968], [1.07, 9.179, 7.456], [8.013, 2.996, 4.544], [3.363, 8.544, 8.527], [0.737, 9.737, 10.29], [9.16, 4.946, 6.68], [3.5, 2.6, 5.532], [7.746, 8.552, 7.628], [5.973, 7.237, 0.348], [3.783, 0.499, 3.443], [2.005, 10.008, 1.922], [8.875, 8.606, 10.295], [10.366, 1.54, 10.71], [3.139, 0.305, 10.325], [9.864, 10.379, 1.861], [5.459, 2.999, 3.674], [3.785, 8.607, 0.793], [9.815, 1.111, 4.212], [0.317, 7.109, 6.22], [4.959, 6.176, 2.46], [0.118, 8.855, 3.611], [1.011, 4.311, 7.195], [0.3, 6.328, 8.827], [9.886, 5.999, 3.962], [7.388, 8.191, 2.582], [6.256, 9.63, 9.79], [1.97, 3.251, 10.468], [7.574, 3.338, 1.805], [10.502, 7.752, 1.282], [4.421, 5.315, 5.246], [8.05, 6.305, 9.455], [6.172, 3.245, 6.737], [0.695, 0.983, 8.056], [5.224, 1.667, 9.191], [1.615, 1.939, 2.636]], "Si": [[9.403, 2.342, 5.139], [9.917, 0.775, 7.577]], "Ta": [[1.601, 8.263, 1.071], [9.816, 10.48, 0.013], [7.251, 8.11, 9.292], [10.67, 5.293, 5.713], [3.719, 0.152, 1.357], [4.132, 7.321, 10.032]], "Y": [[3.571, 9.737, 5.169], [4.237, 3.369, 10.219], [7.578, 4.527, 8.19], [6.65, 1.325, 2.666]]}}, "structure_relaxed_by_dft": {"cubic_cell_side_angstrom": 10.72, "positions_angstrom": {"Hf": [[9.723, 6.48, 10.518], [0.737, 4.355, 9.251], [8.918, 4.34, 3.113], [4.917, 6.993, 6.663], [7.322, 9.724, 5.87], [0.571, 0.216, 3.214], [10.676, 9.019, 5.633], [6.543, 5.383, 1.388], [2.219, 10.449, 8.577], [6.278, 4.341, 5.037], [4.819, 1.801, 7.204], [3.524, 2.519, 3.508], [1.772, 7.344, 7.792], [3.284, 6.338, 3.738], [6.938, 0.682, 9.2], [5.486, 8.253, 2.119], [9.213, 7.736, 3.059], [2.937, 4.32, 6.475], [8.723, 2.726, 0.205], [1.329, 3.72, 1.535]], "O": [[7.828, 0.857, 0.472], [4.266, 2.011, 1.427], [7.19, 5.322, 3.522], [7.771, 2.55, 9.161], [10.368, 3.569, 4.622], [6.185, 4.342, 10.492], [6.529, 5.826, 6.467], [1.395, 10.392, 4.983], [1.834, 5.235, 4.955], [10.083, 3.405, 1.794], [3.785, 5.565, 10.416], [9.439, 10.365, 6.469], [2.041, 7.416, 10.145], [2.854, 4.325, 2.707], [3.566, 3.235, 8.063], [6.53, 0.471, 7.196], [3.003, 7.617, 5.79], [8.746, 8.465, 4.932], [9.403, 2.122, 6.738], [3.502, 0.241, 7.121], [9.006, 0.23, 8.833], [4.141, 8.253, 3.581], [8.606, 5.858, 1.464], [2.03, 7.005, 2.353], [9.559, 4.228, 9.676], [5.485, 10.293, 1.658], [6.814, 0.106, 4.34], [5.52, 7.123, 8.611], [3.298, 5.948, 7.717], [0.622, 5.286, 0.427], [5.544, 8.743, 5.946], [1.052, 9.17, 7.452], [7.987, 2.996, 4.532], [3.352, 8.548, 8.508], [0.757, 9.71, 10.276], [9.121, 4.924, 6.642], [3.507, 2.599, 5.527], [7.724, 8.538, 7.608], [5.961, 7.212, 0.338], [3.771, 0.505, 3.441], [2.005, 9.977, 1.932], [8.861, 8.59, 10.262], [10.339, 1.539, 10.672], [3.127, 0.335, 10.309], [9.836, 10.342, 1.863], [5.442, 3.024, 3.663], [3.769, 8.582, 0.789], [9.783, 1.102, 4.2], [0.308, 7.091, 6.23], [4.947, 6.153, 2.446], [0.121, 8.835, 3.604], [1.006, 4.31, 7.181], [0.278, 6.311, 8.812], [9.891, 5.988, 3.942], [7.379, 8.195, 2.541], [6.224, 9.601, 9.783], [1.963, 3.23, 10.444], [7.541, 3.356, 1.8], [10.475, 7.735, 1.27], [4.412, 5.313, 5.245], [8.017, 6.283, 9.45], [6.174, 3.235, 6.722], [0.699, 0.989, 8.032], [5.222, 1.663, 9.169], [1.624, 1.918, 2.609]], "Si": [[9.374, 2.337, 5.128], [9.893, 0.774, 7.563]], "Ta": [[1.596, 8.248, 1.058], [9.794, 10.445, 0.01], [7.224, 8.085, 9.277], [10.647, 5.283, 5.695], [3.707, 0.153, 1.37], [4.116, 7.291, 10.003]], "Y": [[3.562, 9.717, 5.16], [4.229, 3.339, 10.201], [7.553, 4.504, 8.181], [6.625, 1.338, 2.652]]}}, "run_times": ["melt and quench on the learned potential PET-MAD-S 1.6, 6 runs (97 to 101 atoms): 3,354 to 7,542 s each on 4 vCPUs (AMD EPYC, Intel Xeon).", "r²SCAN+rVV10 relaxation in VASP, 6 runs (97 to 101 atoms): 264 to 812 s each on 16 vCPUs (AMD EPYC, Intel Xeon).", "r²SCAN response to a field in VASP, 4 runs (97 to 100 atoms): 1,004 to 2,173 s each on 16 vCPUs (AMD EPYC, Intel Xeon).", "r²SCAN+rVV10 force constants in VASP, 4 runs (97 to 100 atoms): 478 to 629 s each on 16 vCPUs (AMD EPYC, Intel Xeon).", "r²SCAN+rVV10 elastic constants in VASP, 6 runs (97 to 101 atoms): 751 to 1,479 s each on 16 vCPUs (AMD EPYC, Intel Xeon).", "HSE06 levels in VASP, 4 runs (97 to 100 atoms): 195 to 330 s each on 16 vCPUs (AMD EPYC, Intel Xeon).", "r²SCAN optical spectrum in VASP, 4 runs (97 to 100 atoms): 478 to 1,005 s each on 16 vCPUs (AMD EPYC, Intel Xeon)."]}